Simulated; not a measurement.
{"formula": "Pd13Sn2", "space_group": "P-1", "property": "relaxed structure and formation energy", "method": {"name": "r²SCAN", "program": "dft", "known_error": "On alloys and other crystals with few anions or none in our tests, it missed measured formation enthalpies by 0.05 eV per atom and volumes by 1.5% on average. Its competing phases and elements may have used any of our builds. Put on one zero, their energies agreed within 0.13 meV per atom in nine of ten, but about one magnetic run in fifty ended in another state."}, "notes": ["A learned potential took the relaxation's first steps, and DFT finished it. No distortion of lower symmetry was looked for, except any that an order of spins or orbitals brings, so the crystal may be unstable against one.", "The values with spin–orbit coupling rest on a further run, with no atom moved. All the others leave it out.", "The hull is built from a list of measured and predicted phases of these elements, in the same method. Most of those were relaxed by a learned potential and then loosely by DFT, which in a few left the potential's cell as it was.", "In our tests the cohesive energies of 22 transition metals missed by 0.4 eV per atom on average, and a compound carries its elements' errors in proportion.", "The states at the Fermi level are averaged over about 0.1 eV.", "A label such as Pd1 counts that element's sites, in the structure's order.", "The formation energy is relative to fcc Pd (ferromagnetic in r²SCAN, unlike the real metal; the moments lower that metal by about 10 meV per Pd atom) and grey Sn.", "Our list of phases has no other structure of this formula, so none was compared.", "r²SCAN puts grey tin, the reference for Sn, about 0.1 eV per atom too far below white tin, the metal (against the real difference in Mehl et al., arXiv:2010.07168). So a metal's formation energy can be about 0.1 eV too high for each Sn atom, as our fit to measured intermetallics also finds, with a wide scatter. That changes its energy above the hull only where elemental Sn is a competing phase."], "structure": {"cell": {"a": 4.821, "b": 6.26, "c": 8.378, "alpha": 102.4, "beta": 106.25, "gamma": 97.78}, "sites": [["Pd", "1a", 0, 0, 0], ["Pd", "2i", -0.0004, 0.0003, 0.3322], ["Pd", "2i", 0.2013, 0.3964, 0.599], ["Pd", "2i", 0.2021, 0.3992, 0.9338], ["Pd", "2i", 0.3985, 0.7993, 0.1999], ["Pd", "2i", 0.3998, 0.8009, 0.8669], ["Pd", "2i", 0.3999, 0.8023, 0.5348], ["Sn", "2i", 0.1978, 0.4006, 0.2656]], "relaxed_in": "r²SCAN", "before_relaxation": {"source": "a calculated one from the Open Quantum Materials Database", "space_group": "P-1", "cell": {"a": 4.86, "b": 6.305, "c": 8.427, "alpha": 102.45, "beta": 106.34, "gamma": 97.76}, "sites": [["Pd", "1a", 0, 0, 0], ["Pd", "2i", 0, 0, 0.3322], ["Pd", "2i", 0.2015, 0.3962, 0.5986], ["Pd", "2i", 0.2021, 0.3992, 0.9336], ["Pd", "2i", 0.3988, 0.7994, 0.1998], ["Pd", "2i", 0.3994, 0.8009, 0.8669], ["Pd", "2i", 0.3996, 0.8027, 0.5349], ["Sn", "2i", 0.1978, 0.4008, 0.2654]]}}, "values": {"formation_energy_eV_per_atom": -0.291, "energy_above_hull_meV_per_atom": 0, "cohesive_energy_eV_per_atom": 4.28, "band_gap_eV": 0.0, "states_at_fermi_level_per_eV_per_atom": 0.76, "unenhanced_sommerfeld_coefficient_mJ_per_K2_per_mol_of_atoms": 1.79, "density_g_per_cm3": 11.61, "volume_Å3_per_atom": 15.46, "magnetic_order": "none", "formation_energy_with_spin_orbit_eV_per_atom": -0.289, "band_gap_with_spin_orbit_eV": 0.0, "states_at_fermi_level_with_spin_orbit_per_eV_per_atom": 0.74, "dimensions_of_bonding": 3, "is_polar": false, "nearest_neighbours_Å": {"Pd–Pd": 2.77, "Pd–Sn": 2.78}, "neighbours": {"Pd1, Pd4 and Pd7": "10 Pd at 2.77 to 2.81 Å and 2 Sn at 2.78 to 2.83 Å [cuboctahedron]", "Pd2 and Pd5": "11 Pd at 2.78 to 2.81 Å and 1 Sn at 2.78 Å [cuboctahedron]", "Pd3": "9 Pd at 2.78 to 2.84 Å and 3 Sn (1 at 2.79 and 2 at 2.80 Å) [cuboctahedron]", "Pd6": "2 Sn at 2.78 and 2.80 Å and 10 Pd at 2.78 to 2.84 Å [cuboctahedron]", "Sn": "12 Pd at 2.78 to 2.83 Å [cuboctahedron]"}, "shortest_distances_of_other_pairs_Å": {"Sn–Sn": 4.0}, "lowest_mixture_of_other_formulas": [{"formula": "Pd8Sn", "space_group": "I4/mmm", "share_of_atoms": 0.6, "formation_energy_eV_per_atom": -0.241, "structure_is_from": "Alexandria"}, {"formula": "Pd5Sn", "space_group": "Cmme", "share_of_atoms": 0.4, "formation_energy_eV_per_atom": -0.353, "structure_is_by_analogy": true}], "energy_above_that_mixture_meV_per_atom": -5}, "notes_on_the_results": {"notes": ["The relaxed crystal is itself among the listed phases, one from OQMD.", "No lower state came from starting with parallel or opposed spins."]}, "run_times": {"relaxation_and_ground_state": ["The learned potential PET-MAD, first guess at the structure, which DFT may not use (15 atoms): 16 s on 4 vCPUs (AMD EPYC).", "r²SCAN single point, 11 runs (15 atoms): from 20 s (45 k-points, spin-polarised) to 3.4 min (160 k-points, spin-polarised, light settings) on 4 vCPUs, summing to 15 min.", "r²SCAN single point (15 atoms, 160 k-points, spin-polarised, light settings): 3 s on one H100 GPU.", "r²SCAN single point, 2 runs (15 atoms): 15 s (160 k-points, spin-polarised, light settings) and 25 s (420 k-points) on 16 vCPUs (AMD EPYC).", "r²SCAN relaxation (15 atoms, 168 k-points, 5 steps): 50 s on 4 vCPUs (Intel Xeon 6975P-C).", "r²SCAN relaxation (15 atoms, 420 k-points, 4 steps): 58 s on 16 vCPUs (AMD EPYC).", "r²SCAN single point with band energies (15 atoms, 216 k-points, bands at 524 k-points): 1.7 min on 4 vCPUs (Intel Xeon 6975P-C).", "r²SCAN single point with density of states (15 atoms, 84 k-points, 672-point k-mesh for the density of states): 65 s on 4 vCPUs (AMD EPYC).", "r²SCAN+SOC single point with density of states (15 atoms, 84 k-points, 672-point k-mesh for the density of states): 2.6 min on 16 vCPUs (AMD EPYC).", "Together these used 2.4 vCPU-hours and 3 s of an H100."]}}